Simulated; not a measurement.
{"formula": "Fe2GaAl", "space_group": "P4/mmm", "property": "electric field gradients and quadrupole couplings", "method": {"name": "r²SCAN", "program": "dft", "known_error": "In our tests on 74 crystals, none a known magnet or with a U, 83 quadrupole couplings lay typically 10% from the measured ones, but small ones can be far off, and in four salts with nearly degenerate d orbitals Fe's Mössbauer splittings were mostly 1.6 to 3 times too large."}, "notes": ["The gradients are for atoms at rest. Vzz is the tensor's principal value of largest size. A coupling is the size of eQVzz/h, for the isotope's tabulated quadrupole moment Q (Stone, IAEA, INDC(NDS)-0833, 2021). A site's number counts its element's sites in the structure's order.", "The gradients are those of the magnetic state, whose order, uneven filling of the orbitals or slight distortion can give a site a gradient or an asymmetry that the structure's symmetry forbids. Where it makes a site's atoms differ, the largest is given. An NQR line leaves out the hyperfine field of that order, which would split it.", "The remaining notes are on the crystal's structure and ground state.", "r²SCAN puts the magnetic metals Cr, Fe and Co too low in energy beside many of their compounds, so one that has been made can seem unstable, most of all where that element is among its competing phases.", "r²SCAN can give a metal moments that are too large, or that the real one lacks, and can choose the wrong order."], "caution": "Some of these results are doubtful; see the notes after them.", "structure": {"cell": {"a": 5.226, "c": 7.5}, "sites": [["Fe", "8r", 0.2512, 0.2512, 0.2496], ["Ga", "1a", 0, 0, 0], ["Ga", "1b", 0, 0, 0.5], ["Ga", "2e", 0, 0.5, 0.5], ["Al", "1c", 0.5, 0.5, 0], ["Al", "1d", 0.5, 0.5, 0.5], ["Al", "2f", 0, 0.5, 0]], "relaxed_in": "r²SCAN", "starting_structure": "a calculated one from the Open Quantum Materials Database"}, "values": {"sites": {"Fe": {"Vzz_1e21_V_per_m2": 1.27, "asymmetry": 0.05}, "Ga1": {"Vzz_1e21_V_per_m2": -2.92, "asymmetry": 0.0, "isotope": "69Ga", "quadrupole_coupling_size_MHz": 12.1, "highest_NQR_line_MHz": 6.05}, "Ga2": {"Vzz_1e21_V_per_m2": -4.7, "asymmetry": 0.0, "isotope": "69Ga", "quadrupole_coupling_size_MHz": 19.4, "highest_NQR_line_MHz": 9.71}, "Ga3": {"Vzz_1e21_V_per_m2": 3.2, "asymmetry": 0.94, "isotope": "69Ga", "quadrupole_coupling_size_MHz": 13.2, "highest_NQR_line_MHz": 7.51}, "Al1": {"Vzz_1e21_V_per_m2": -0.92, "asymmetry": 0.0, "Vzz_axis": "along c", "isotope": "27Al", "quadrupole_coupling_size_MHz": 3.26, "highest_NQR_line_MHz": 0.978}, "Al2": {"Vzz_1e21_V_per_m2": -1.42, "asymmetry": 0.0, "Vzz_axis": "along c", "isotope": "27Al", "quadrupole_coupling_size_MHz": 5.02, "highest_NQR_line_MHz": 1.51}, "Al3": {"Vzz_1e21_V_per_m2": -1.35, "asymmetry": 0.75, "Vzz_axis": "along c", "isotope": "27Al", "quadrupole_coupling_size_MHz": 4.77, "highest_NQR_line_MHz": 1.32}}}, "ground_state": {"method": "r²SCAN", "program": "dft", "energy_above_hull_meV_per_atom": 5, "magnetic_order": "antiferromagnetic"}, "notes_on_the_results": {"notes": ["By Löwdin's projections, Al1's p orbital along the axis of Vzz holds 0.98 electrons, and the two across it 0.80 each on average; Al2's p orbital along the axis of Vzz holds 0.96 electrons, and the two across it 0.76 each on average; Al3's p orbital along the axis of Vzz holds 0.97 electrons, and the two across it 0.77 each on average. These counts move charge from anions to cations, so they compare only between sites with like neighbours, and to about 0.03 electron. In our tests such counts followed large changes of a gradient, but not always those of about 10%.", "At Fe, Ga1, Ga2 and Ga3, a coarser mesh of k-points may change the gradient by up to a quarter, or by 0.04 × 10²¹ V/m² where it is small.", "Where the asymmetry is near 1, Vzz's sign and axis say little.", "The remaining notes are on the crystal's structure and ground state.", "The crystal's relaxation began in space group Pm-3m with 16 atoms in the primitive cell, and didn't keep that symmetry."]}, "run_times": {"this_property": ["r²SCAN single point with electric field gradients, 2 runs (16 atoms, spin-polarised): 3.3 min (490 k-points) and 7.4 min (864 k-points) on 4 vCPUs (Intel Xeon).", "r²SCAN single point (16 atoms, 420 k-points, spin-polarised): 5.3 min on 4 vCPUs (Intel Xeon).", "Together these used 64 vCPU-minutes."]}}